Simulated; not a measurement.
{"formula": "La2PdO4", "space_group": "P4/ncc", "property": "effective masses", "method": {"name": "r²SCAN without spin–orbit coupling or phonons, as the bare bands' conductivity masses, averaged over each edge's carriers at 300 K", "program": "The DFT code and BoltzTraP2 26.3.1", "known_error": "We have no test on the edges of a gap that may lie between d levels, whose masses depend strongly on the functional."}, "notes": ["A carrier's mass is the harmonic mean over directions.", "The distance to the next band is the least at one k-point, among the states within 0.1 eV of the edge.", "Values are capped at 50 mₑ. A heavier mass is only rough, and the interpolation's noise can make it far too light.", "Coordinates of k are in the reciprocal axes of the conventional cell.", "The remaining notes are on the crystal's structure and ground state.", "In our tests on compounds of Rh, Ir, Pd, Pt or Au with oxygen or a halogen, the gap in r²SCAN was typically 30 to 50% narrower than HSE06's, which may itself be too wide."], "caution": "Some of these results are doubtful; see the notes after them.", "structure": {"origin_choice": 2, "cell": {"a": 8.177, "c": 6.742}, "sites": [["La", "8f", 0.0708, 0.9292, 0.25], ["Pd", "4c", 0.25, 0.25, 0.062], ["O", "16g", 0.0091, 0.1796, 0.0735]], "relaxed_in": "r²SCAN", "starting_structure": "a calculated one from the Open Quantum Materials Database"}, "values": {"electron_mass_mₑ": 2.2, "electron_masses_by_direction_mₑ": {"in the ab plane": 1.5, "along c": "over 50"}, "electron_density_of_states_mass_mₑ": 5.5, "effective_density_of_conduction_states_at_300_K_per_cm3": 3.2e+20, "conduction_bottom_at": "near k = (0, 0, 0.29)", "distance_to_the_next_conduction_band_eV": 0.0, "hole_mass_mₑ": 1.3, "hole_masses_by_direction_mₑ": {"in the ab plane": 23, "along c": 0.46}, "hole_density_of_states_mass_mₑ": 5.2, "effective_density_of_valence_states_at_300_K_per_cm3": 3e+20, "valence_top_at": "Γ", "distance_to_the_next_valence_band_eV": 0.0}, "ground_state": {"method": "r²SCAN", "program": "dft", "energy_above_hull_meV_per_atom": 38, "magnetic_order": "none"}, "notes_on_the_results": {"notes": ["The conduction band comes within 0.02 eV of its bottom at Γ too.", "Electrons, whose edge lies at a point near k = (0, 0, 0.29): 1.50 mₑ in the ab plane and 150 along c, with a harmonic mean of 2.24. Their band comes within 0.02 eV of that edge at Γ, where the gap counts as direct. Their density-of-states mass, with all bands and valleys, is 5.46 mₑ. At the edge's own wavevector, the next band lies 0.02 eV higher. Among the states within 0.1 eV of the edge, that vertical distance falls to zero.", "The gap of these bands, 1.93 eV, is well under HSE06's with spin–orbit coupling, 3.23, so their edges may be other states than the real ones, or have other shapes.", "The remaining notes are on the crystal's structure and ground state.", "Another structure of this formula, one from Alexandria in space group Cmce, lies 13 meV per atom below the crystal."]}, "run_times": {"this_property": ["r²SCAN single point with band energies, 5 runs (28 atoms, 24 k-points): from 13 s (bands at 20 k-points) to 71 s (bands at 320 k-points) on 16 vCPUs (AMD EPYC), summing to 3.4 min.", "BoltzTraP2, band interpolation and Boltzmann transport (28 atoms, 12 bands, 340 irreducible k-points): 6 s on 4 vCPUs (AMD EPYC).", "Together these used 54 vCPU-minutes."]}}